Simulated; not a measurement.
{"formula": "Mg2SnGeN4", "space_group": "Pmn2_1", "property": "point defect", "of": {"defect": "Sb on Ge's site"}, "method": {"name": "r²SCAN supercell at one k-point, searched from several starting structures in PBEsol, relaxed in VASP, given its energies by single points in our DFT code, corrected for its size, and set against HSE06's band edges", "program": "VASP 6.6.1 for the supercells' structures, with our DFT code for their energies, our DFT code for the band edges and the permittivity, and pydefect 0.10.1 for the correction", "known_error": "Twenty donors' levels were 0.15 eV from measured ones on average, but the seven deeper than 0.1 eV were 0.4 off and the worst 1.4; formation energies were 0.5 eV off for Schottky and Frenkel pairs, nearly all in halides, and a like calculation of neutral oxygen vacancies was 0.8 eV off. All those tests but the oxygen vacancies' had VASP's energies for the supercells, and not our DFT code's. The cells weren't relaxed again in our DFT code, which would usually change the energies only slightly."}, "notes": ["Charges from +1 to −1 were calculated, in a supercell of 64 atoms whose images lie 10.3 Å apart. There, at one mean-value k-point, away from Γ, VASP relaxed eleven defect structures with PBEsol, and then, with r²SCAN, the best at each charge that the defect held. A relaxation stops, often at its first step in the second functional, once it is predicted to gain under 4 meV more in the first or 8 meV in the second, and that gain is counted. One that runs out of steps may have up to 50 meV left. The size correction (after Kumagai and Oba) uses a static permittivity of 7.9 to 9.9 by axis.", "The remaining notes are on the crystal's structure and ground state.", "The gap in r²SCAN is typically 20 to 30% too narrow, by our tests."], "caution": "Some of these results are doubtful; see the notes after them.", "values": {"host_band_gap_eV": 2.73, "stable_charges": [1, 0], "transition_levels": [{"charges": "+1/0", "above_valence_band_eV": 2.7, "below_conduction_band_eV": 0.03, "kind": "shallow donor"}], "formation_energy_with_fermi_level_at_valence_band_top_eV": {"+1": -1.14, "0": 1.56}, "formation_energy_with_fermi_level_in_mid_gap_eV": 0.22, "growth_for_these_energies": {"chemical_potentials_from_elements_at_0_K_eV": {"Sb": -0.04, "Ge": -0.94}, "in_equilibrium_with": ["the phases into which the crystal would decompose, in its place", "elemental Sn", "solid MgGeN₂ from the Materials Project", "solid MgSnN₂ from the Materials Project", "solid Mg₃N₂ from the Materials Project", "solid SnSb (structure by analogy)"]}}, "structure": {"cell": {"a": 6.532, "b": 5.856, "c": 5.329}, "sites": [["Mg", "4b", 0.249, 0.1658, 0], ["Sn", "2a", 0, 0.3462, 0.4962], ["Ge", "2a", 0, 0.6665, 0.9935], ["N", "2a", 0, 0.364, 0.1066], ["N", "2a", 0, 0.6693, 0.6445], ["N", "4b", 0.2337, 0.824, 0.1063]], "relaxed_in": "r²SCAN", "starting_structure": "a calculated one from the Alexandria database"}, "ground_state": {"method": "r²SCAN", "program": "our DFT code", "energy_above_hull_meV_per_atom": 19, "magnetic_order": "none"}, "notes_on_the_results": {"notes": ["Aligned by the mean electrostatic potential, HSE06's valence-band top lies 0.59 eV below r²SCAN's, and its conduction-band bottom 0.17 eV above r²SCAN's, whose gap is 1.97 eV with the supercell's settings. These values leave out spin–orbit coupling, which hardly changes the ground state's gap. Unless it is said below, a deep level stays put while those edges move, so its depth changes by that edge's shift.", "The formation energies and levels are from single points in our DFT code with r²SCAN, at the same k-point, on the structures that VASP relaxed: the perfect cell's and the defect's at charges of +1 and −1. The elements' energies are our DFT code's too, as the chemical potentials are. The structures, the spins, the orbitals that decide which states count and the band masses are VASP's. So are r²SCAN's own gap and band edges above.", "The level (+1/0) is shallow: no deeper state of its electron was found by a search that began in PBEsol, and a hydrogen-like model with a calculated band mass of 0.21 free-electron masses binds it by roughly 0.034 eV.", "At a charge of +1, it has 4 N at 1.99 Å, where Ge had 4 N at 1.87 Å.", "By these energies the crystal can't form from N₂ at 1000 K and 1 bar (−1.03 eV for N), so, of the growths that its competing phases allow, the one that needs the least of that gas is taken, whether or not it is the best. These energies put the crystal 19 meV per atom above its competing phases of other formulas, which is within the functional's error, so it is taken as level with them, which narrows the chemical potentials' range or fixes them.", "At a charge of −1 the extra electrons spread widely from each of the search's usual starting structures that settled in PBEsol, whose conduction band lies too low. So four distorted starting structures were relaxed again at a k-point where that band lies 0.72 eV higher. The lowest structure that kept those electrons localised was relaxed in r²SCAN at the usual k-point, and kept them there too.", "With the Fermi level at the valence-band top, the formation energy is 5.70 eV at a charge of −1. By these runs that charge is never stable, and in a larger cell the defect may not keep it.", "With the Fermi level less than 1.14 eV above the valence-band top its energy is below zero, so it would form until it had pushed the Fermi level back.", "Only the nearest neighbours are listed, so longer bonds may be left out. HSE06 often makes so wide a gap too narrow, by a few tenths of an eV or, in the widest, by over 2 eV, so levels may lie further from one edge or both than is given, and one just inside the true gap may be missed. The edges' error also passes into the formation energies of charged states, and of those with a shallow or localised carrier."]}, "run_times": {"this_property": ["Our DFT code, r²SCAN single point, 4 runs: from 11 s (16 atoms, 48 k-points) to 20 s (64 atoms, 1 k-point, charged cell) on 4 vCPUs, summing to 63 s.", "Our DFT code, HSE06 single point with band energies (16 atoms, 54 k-points, bands at 2 k-points): 1.7 min on 16 vCPUs (AMD EPYC).", "Our DFT code, r²SCAN single point with band energies (16 atoms, 108 k-points, bands at 4 k-points): 14 s on 4 vCPUs (AMD EPYC).", "Our DFT code, r²SCAN DFPT Γ-point phonons, permittivity and Born charges with their ground state (16 atoms, 72 k-points, further k-points of its own for the field's response): 74 s on 16 vCPUs (AMD EPYC).", "pydefect, finite-size charge corrections, 12 runs: 2 to 3 s each on 4 vCPUs (Intel Xeon), summing to 27 s.", "Its runs, timed or not, include those on the perfect crystal, and any on an element, but not those behind its hull of competing phases."]}}